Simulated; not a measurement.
{"formula": "Cs4PbBr6", "space_group": "R-3c", "property": "relaxed structure and ground state", "method": {"name": "r²SCAN", "program": "ABINIT 10.8.3", "in_general": "The crystal is relaxed with density functional theory in ABINIT, a plane-wave PAW code, using r²SCAN, a meta-GGA functional, with spin. DFT starts from a learned potential's guess (PET-MAD or PET-OMat) where that lies near the starting structure, and from the starting structure too where the guess goes far. A few collinear magnetic orders are tried wherever a moment survives, and the relaxation keeps the starting symmetry unless such an order lowers it. All this is at 0 K, for perfectly ordered crystals, without zero-point energy, spin–orbit coupling, a Hubbard U or long-range dispersion forces. ABINIT's PAW files are the JTH set, which was made with PBE.", "caveats": ["Spin–orbit coupling, which is left out, may narrow this gap. In our tests on 186 insulators with lead, pooled over methods from PBE and r²SCAN to hybrids and G₀W₀, it took 0.3 eV off the gap in the median, and up to 1.4."]}, "structure": {"cell": {"a": 13.85, "c": 17.458}, "sites": [["Cs", "6a", 0, 0, 0.25], ["Cs", "18e", 0.3758, 0, 0.25], ["Pb", "6b", 0, 0, 0], ["Br", "36f", 0.0287, 0.1921, 0.3988]], "relaxed_in": "r²SCAN", "starting_structure": "a measured one from the Crystallography Open Database", "before_relaxation": {"space_group": "R-3c", "cell": {"a": 13.722, "c": 17.299}, "sites": [["Cs", "6a", 0, 0, 0.25], ["Cs", "18e", 0.3751, 0, 0.25], ["Pb", "6b", 0, 0, 0], ["Br", "36f", 0.029, 0.1926, 0.3985]]}}, "values": {"volume_Å3_per_atom": 43.94, "density_g_per_cm3": 4.19, "formation_energy_eV_per_atom": -1.805, "band_gap_eV": 4.3, "least_direct_gap_eV": 4.3, "magnetic_order": "none"}, "measured": ["Measured at an unlisted temperature: a = 13.722 Å and c = 17.299 Å (Chemistry of Materials, 2017; COD 4002857). The relaxed volume is 2.8% larger. In the measured cell, the relaxed fractional coordinates put every atom within 0.01 Å of its measured place."], "notes_on_the_results": {"notes": ["Relaxed Cs₄PbBr₆: space group R-3c, 22 atoms in the primitive cell, 43.94 Å³ per atom, 4.19 g/cm³", "Neighbours: Cs1 has 6 Br at 3.60 Å [distorted CsBr₆ trigonal prism]. Cs2 has 8 Br at 3.72 to 3.85 Å. Pb has 6 Br at 3.05 Å [PbBr₆ octahedron]. Br has 1 Pb at 3.05 Å and 5 Cs at 3.60 to 3.85 Å.", "Formation energy: −1.805 eV per atom, from bcc Cs (space group Im-3m), fcc Pb (space group Fm-3m) and solid Br₂ (space group Cmce).", "Magnetism: no moments survive from a start with parallel spins.", "Band gap (r²SCAN): 4.30 eV, direct, at Γ. Spin–orbit coupling, which is left out, may narrow this gap. In our tests on 186 insulators with lead, pooled over methods from PBE and r²SCAN to hybrids and G₀W₀, it took 0.3 eV off the gap in the median, and up to 1.4."]}, "run_times": {"this_calculation": ["The learned potential PET-MAD, first guess at the structure, which DFT may not use (22 atoms): 13 s on 4 vCPUs (AMD EPYC).", "ABINIT, r²SCAN single point (22 atoms, 2×2×2 k-mesh, spin-polarised, light settings): 8.0 min on 16 vCPUs (Intel Xeon).", "The learned potential PET-OMat, finite-difference Hessian to precondition DFT's relaxation, 2 runs (22 atoms): 12 to 15 s each on 4 vCPUs (AMD EPYC).", "ABINIT, r²SCAN relaxation, 2 runs (22 atoms, 3 steps): 15 min (2×2×2 k-mesh) and 20 min (3×3×3 k-mesh) on 16 vCPUs (Intel Xeon).", "ABINIT, r²SCAN single point with band energies (22 atoms, 3×3×3 k-mesh, bands at 30 k-points): 14 min on 16 vCPUs (Intel Xeon).", "Together these used 15 vCPU-hours."]}}